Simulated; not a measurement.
{"formula": "TiAu2", "space_group": "I4/mmm", "property": "an error bar on a formation energy", "method": {"name": "BEEF-vdW's ensemble, starting from the crystal as relaxed in r²SCAN", "program": "VASP 6.6.1", "settings": {"compare": "elements"}, "run_in": "BEEF-vdW", "as_run": ["Energies in BEEF-vdW, by VASP. Each spread is one standard deviation over its ensemble of functionals, with the structures and densities held.", "The crystal was relaxed again in BEEF-vdW, from its ground state's magnetic order, and its volume grew by 4.5%."], "by_quantity": ["formation energy: BEEF-vdW, with its ensemble's spread"], "in_general": "The crystal, its elements and competing phases are relaxed in BEEF-vdW, a trained functional with an ensemble of variants (Wellendorff et al., 2012). Of our 124 nonmagnetic compounds, 65% had a measured enthalpy within one spread. BEEF-vdW's formation enthalpies were 0.18 eV per atom too shallow for insulators, 0.12 for carbides, nitrides and borides, and about right for intermetallics. The spread misses errors that all variants share, as in NiO. VASP gives the energies, their parts, forces and stresses, and ASE makes the ensemble's members from the parts. Our own scripts step the structures to their minima, take differences between phases, and work out the members' spread and shares."}, "notes": ["Energies in BEEF-vdW, by VASP. Each spread is one standard deviation over its ensemble of functionals, with the structures and densities held.", "It wasn't set against any competing phase.", "All the ensemble's functionals are GGAs, so its spread leaves out what a U or exact exchange would do to d or f electrons with moments. Our 124 test compounds had no moments."], "values": {"formation_energy_in_BEEF-vdW_in_eV_per_atom": -0.368, "spread_of_the_formation_energy_over_BEEF-vdW's_ensemble_in_eV_per_atom": 0.172}, "structure": {"cell": {"a": 3.434, "c": 8.586}, "sites": [["Ti", "2a", 0, 0, 0], ["Au", "4e", 0, 0, 0.3356]], "relaxed_in": "r²SCAN", "starting_structure": "a calculated one from the Materials Project"}, "notes_on_the_results": {"notes": ["The crystal was relaxed again in BEEF-vdW, from its ground state's magnetic order, and its volume grew by 4.5%.", "Formation energy: −0.368 eV per atom, with a spread of 0.172, from hcp Ti (space group P6_3/mmc) and fcc Au (space group Fm-3m)."], "on_the_method": {"uncertainty_of_the_calculation": {"formation energy": "0.17 eV per atom"}}}, "run_times": {"this_calculation": ["VASP, BEEF-vdW single point, 2 runs (6 atoms, spin-polarised): 56 s (64 k-points, light settings) and 93 s (432 k-points) on 16 vCPUs.", "The learned potential PET-OMat, finite-difference Hessian to precondition DFT's relaxation (6 atoms): 10 s on 4 vCPUs (AMD EPYC).", "VASP, BEEF-vdW relaxation (6 atoms, 196 k-points, spin-polarised, 4 steps): 5.8 min on 16 vCPUs (AMD EPYC).", "VASP, BEEF-vdW single point with its error ensemble, 3 runs: from 13 s (1 atom, 18×18×18 k-mesh) to 2.5 min (6 atoms, 432 k-points, spin-polarised) on 16 vCPUs (AMD EPYC), summing to 3.2 min.", "Together these used 3.1 vCPU-hours."]}}